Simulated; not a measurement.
{"formula": "V2Ga3", "space_group": "P4/m", "property": "Bader charges", "method": {"name": "r²SCAN, with Bader's analysis of the density", "program": "our DFT code", "known_error": "In our tests on over 100 crystals, our DFT code's and VASP's mean charges of an element differed by 0.01 e in the median, and by about 0.3 e at most, in perchlorates, where our DFT code's match a calculation with all the electrons."}, "notes": ["Sites are numbered by element in the order of the structure's list, and are given only where an element's atoms differ by 0.05 e or more.", "A Bader charge is not an oxidation state: in a salt it's usually smaller, and in an alloy it also counts how the atoms share the space.", "Our own script averages the atoms' charges, and gives any maximum of the density on a bond between two like atoms of a non-metal or metalloid to those atoms.", "Electrons between the atoms, as in an electride, count as an atom's unless the density has a maximum there."], "caution": "The crystal's structure or ground state is in some doubt; see the notes after the results.", "values": {"mean_charges_e": {"V": 0.7, "Ga": -0.47}, "charges_of_unlike_sites_e": {"Ga1": -0.35, "Ga2": -0.5, "Ga3": -0.49}, "mean_basin_volumes_Å3": {"V": 11.9, "Ga": 15.9}}, "structure": {"cell": {"a": 5.973, "c": 4.012}, "sites": [["V", "4j", 0.1986, 0.3768, 0], ["Ga", "1a", 0, 0, 0], ["Ga", "1d", 0.5, 0.5, 0.5], ["Ga", "4k", 0.1051, 0.684, 0.5]], "relaxed_in": "r²SCAN", "starting_structure": "a calculated one from the Alexandria database"}, "ground_state": {"method": "r²SCAN", "program": "our DFT code", "energy_above_hull_meV_per_atom": 78, "magnetic_order": "antiferromagnetic"}, "notes_on_the_results": {"notes": ["The remaining notes are on the crystal's structure and ground state.", "Only some starts reach its moments, and DFT often gives such a metal moments that the real one lacks, so this one's may not be real."]}, "run_times": {"this_property": ["Our DFT code, r²SCAN single point with Bader charges (20 atoms, 300 k-points, spin-polarised): 32 s on 16 vCPUs (AMD EPYC)."]}}